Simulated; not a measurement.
{"formula": "PbSO3", "space_group": "P2_1/m", "property": "Seebeck coefficient against doping and temperature", "of": {"carriers": "electrons"}, "method": {"name": "Boltzmann equation at a constant relaxation time, on r²SCAN's bands with spin–orbit coupling", "program": "The DFT code and BoltzTraP2 26.3.1", "known_error": "In our only tests with gaps over 1 eV in r²SCAN, on three oxides and TiCoSb, whose gaps reach 2.2 eV, it fell short of all 14 measured coefficients, typically by a third."}, "notes": ["BoltzTraP2 interpolated the bands from 251 k-points that symmetry leaves distinct, and misses further points near the edges by about 1 meV.", "Each mass is that of one parabolic band with as many electrons and the same conductivity or Seebeck coefficient.", "The values without an axis are for grains of all orientations side by side. In so low a symmetry the axes are the conductivity's principal ones, which are found anew at each doping and temperature.", "While one sign of carrier conducts, the coefficient depends on how the relaxation time changes with energy, and not on its length. The second set of values has scattering in proportion to the density of states, which in doped crystals missed measurements by more, nearly always falling short, and sometimes had the wrong sign.", "Doping only moves the Fermi level in the static crystal's bands, which is crude at 10²¹ per cm³. Phonon drag and polarons are left out, and whether the crystal can be so doped or so heated isn't calculated.", "The remaining notes are on the crystal's structure and ground state.", "The gap in r²SCAN is typically 20 to 30% too narrow, by our tests.", "With spin–orbit coupling a gap in r²SCAN is usually too narrow, so it needn't be nearer the real one than the gap without."], "caution": "Some of these results are doubtful; see the notes after them.", "values": {"net_doping_per_cm3": [1e+18, 1e+19, 1e+20, 1e+21], "seebeck_coefficient_microvolt_per_K": {"300 K": [-570, -373, -194, -86], "600 K": [-698, -500, -308, -143], "900 K": [-762, -564, -367, -183]}, "seebeck_coefficient_with_scattering_by_density_of_states_microvolt_per_K": {"300 K": [-501, -304, -117, -15], "600 K": [-599, -401, -208, -55], "900 K": [-668, -470, -274, -100]}, "seebeck_coefficient_by_axis_microvolt_per_K": {"best conducting": {"300 K": [-567, -371, -191, -85], "600 K": [-693, -495, -303, -138], "900 K": [-753, -555, -359, -173]}, "second": {"300 K": [-553, -356, -173, -68], "600 K": [-676, -479, -287, -136], "900 K": [-756, -558, -363, -189]}, "third": {"300 K": [-635, -438, -254, -105], "600 K": [-745, -547, -350, -162], "900 K": [-788, -589, -391, -197]}}, "conductivity_over_relaxation_time_1e18_per_ohm_m_s": {"300 K": [0.022, 0.22, 2.1, 16], "600 K": [0.017, 0.17, 1.6, 13], "900 K": [0.013, 0.13, 1.2, 11]}, "conductivity_over_relaxation_time_by_axis_1e18_per_ohm_m_s": {"best conducting": {"300 K": [0.034, 0.34, 3.3, 24], "600 K": [0.026, 0.26, 2.5, 20], "900 K": [0.019, 0.19, 1.9, 16]}, "second": {"300 K": [0.023, 0.23, 2.1, 12], "600 K": [0.015, 0.15, 1.4, 10], "900 K": [0.011, 0.11, 1.0, 8.7]}, "third": {"300 K": [0.0073, 0.074, 0.83, 11], "600 K": [0.0092, 0.093, 0.94, 9.5], "900 K": [0.0084, 0.084, 0.83, 7.9]}}, "fermi_level_above_the_conduction_band_bottom_eV": {"300 K": [-0.11, -0.05, 0.03, 0.14], "600 K": [-0.28, -0.16, -0.04, 0.11], "900 K": [-0.5, -0.32, -0.13, 0.06]}, "conductivity_mass_in_electron_masses": {"300 K": [1.3, 1.3, 1.4, 1.8], "600 K": [1.7, 1.7, 1.7, 2.1], "900 K": [2.2, 2.2, 2.3, 2.6]}, "seebeck_mass_in_electron_masses": {"300 K": [1.8, 1.8, 2.0, 3.0], "600 K": [2.4, 2.4, 2.5, 2.9], "900 K": [2.7, 2.7, 2.7, 2.8]}, "highest_power_factor_over_relaxation_time_1e10_W_per_m_K2_s": {"300 K": 12, "600 K": 27, "900 K": 36}, "doping_at_that_power_factor_per_cm3": {"300 K": 8e+20, "600 K": 9e+20, "900 K": 1e+21}, "seebeck_coefficient_at_that_power_factor_microvolt_per_K": {"300 K": -97, "600 K": -153, "900 K": -183}, "with_a_coefficient_of_at_least_100_microvolt_per_K": {"highest_power_factor_over_relaxation_time_1e10_W_per_m_K2_s": {"300 K": 12}, "doping_at_that_power_factor_per_cm3": {"300 K": 7e+20}, "seebeck_coefficient_at_that_power_factor_microvolt_per_K": {"300 K": -101}}, "gap_of_these_bands_eV": 3.16}, "structure": {"cell": {"a": 4.514, "b": 5.345, "c": 6.351, "beta": 105.86}, "sites": [["Pb", "2e", 0.1439, 0.25, 0.2777], ["S", "2e", 0.412, 0.25, 0.8262], ["O", "2e", 0.7625, 0.25, 0.8665], ["O", "4f", 0.301, 0.0243, 0.6743]], "relaxed_in": "r²SCAN", "starting_structure": "a measured one from the Crystallography Open Database"}, "ground_state": {"method": "r²SCAN", "program": "dft", "energy_above_hull_meV_per_atom": 100, "magnetic_order": "none"}, "notes_on_the_results": {"notes": ["The bands have a gap of 3.16 eV, against a gap of 3.75 eV without spin–orbit coupling.", "Within 0.3 eV of their bottom, the conduction bands have minima at the zone-boundary point k = (0.5, 0, 0) (one valley) and at a point near k = (0.15, 0.5, 0.13) (2 valleys, 0.09 eV higher). Here k is in the reciprocal axes of the conventional cell. Valleys with a barrier of under 15 meV between them count as one.", "The highest power factor is sought among the dopings of 10¹⁷ to 10²¹ per cm³ that give the coefficient the carriers' own sign, and leave the Fermi level within 0.5 eV of the gap. At 900 K it is still rising at one of those limits. At 300 K its coefficient is under 100 μV/K in size, so the carriers' own conduction of heat would leave a poor thermoelectric."]}, "run_times": {"this_property": ["r²SCAN+SOC single point with band energies, 2 runs (10 atoms, 60 k-points): 6 s (bands at 78 k-points) and 22 s (bands at 201 k-points) on 16 vCPUs.", "BoltzTraP2, band interpolation and Boltzmann transport (10 atoms, 4 bands, 251 irreducible k-points): 4 s on 4 vCPUs (AMD EPYC).", "BoltzTraP2, band interpolation and search for valleys (10 atoms, 4 bands, 251 irreducible k-points): 3 s on 4 vCPUs (AMD EPYC).", "Together these used 7.9 vCPU-minutes."]}}